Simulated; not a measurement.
{"formula": "Na3ScPu2S6", "space_group": "C2/m", "property": "refractive index and optical absorption", "method": {"name": "r²SCAN by independent particles, moved to HSE06's gap, without excitons, local fields, phonons or spin–orbit coupling", "program": "dft", "known_error": "We have no test on magnets, and in our tests on 54 other crystals with direct gaps over 1.2 eV, it missed the refractive index measured below the gap by 3% on average."}, "notes": ["Spin–orbit coupling, which is left out, splits a partly filled f shell, and may change the gap and this spectrum markedly.", "The onsets share the error of HSE06's gap. We have no test on such magnets, and in our tests on four magnetic dioxides of actinides HSE06 missed the measured gap by 0.3 eV on average.", "The remaining notes are on the crystal's structure and ground state.", "A partly filled 5f shell has several states in r²SCAN, and a calculation can end in one that is up to 0.1 eV per atom above the lowest, with another gap and another ranking of the magnetic orders.", "r²SCAN puts the filled 5f levels of plutonium too high and the empty ones too low, so the real gap may be much wider than r²SCAN's.", "With spin–orbit coupling a gap in r²SCAN is usually too narrow, so it needn't be nearer the real one than the gap without.", "r²SCAN can choose the wrong magnetic order, or give one to a crystal that really has none."], "caution": "Some of these results are doubtful; see the notes after them.", "values": {"refractive_index_at_long_wavelengths": 2.27, "electronic_permittivity": 5.13, "refractive_index_at_589_nm": 2.42, "refractive_index_at_589_nm_by_polarisation": {"perpendicular to the ab plane": 2.18, "along a": 2.5, "along b": 2.55}, "birefringence_at_long_wavelengths": 0.249, "birefringence_at_589_nm": 0.366, "abbe_number": null, "onset_of_direct_absorption_at_1_per_μm_eV": 2.5, "onset_above_band_gap_eV": 0.05, "onset_of_direct_absorption_at_10_per_μm_eV": 3.15, "direct_absorption_at_589_nm_per_μm": 0, "efficiency_of_an_ideal_solar_cell_0.5_μm_thick_by_direct_absorption_percent": 11.8}, "structure": {"cell": {"a": 6.904, "b": 11.96, "c": 6.972, "beta": 109.33}, "sites": [["Na", "2a", 0, 0, 0], ["Na", "4g", 0, 0.3335, 0], ["Sc", "2d", 0, 0.5, 0.5], ["Pu", "4h", 0, 0.1667, 0.5], ["S", "4i", 0.2594, 0, 0.7241], ["S", "8j", 0.2339, 0.342, 0.7266]], "relaxed_in": "r²SCAN", "starting_structure": "a calculated one from the Alexandria database"}, "ground_state": {"method": "r²SCAN", "program": "dft", "energy_above_hull_meV_per_atom": 12, "magnetic_order": "antiferromagnetic"}, "notes_on_the_results": {"notes": ["Every transition is moved up by 1.61 eV, which makes the least direct gap 2.49 eV, as in HSE06. The band gap in HSE06 is 2.45 eV, and without phonons nothing is absorbed between the two.", "The transition across r²SCAN's least direct gap is forbidden or nearly so: its Kane energy 2|p|²/m is under 0.01 eV. The first transition at that point whose mean Kane energy is 1 eV or more lies 2.64 eV higher.", "Some polarisation reaches 1 per μm at 2.49 eV, and at 2.71 eV all of them do, a spread of 0.22 eV. The first polarisation lies along b and the last perpendicular to the ab plane, 90° apart.", "Up to 9 eV, the mean ε₂, smoothed by 0.1 eV, has peaks of 2.5 at 3.4 eV, 6.6 at 5.5 eV and 5.4 at 7.4 eV.", "The mean index rises by 0.2070 from 656 to 486 nm, for an Abbe number of 6.8, which doesn't count, since the crystal absorbs at or near those wavelengths.", "Sunlight (AM1.5G) offers 6.9 mA/cm² above the band gap of 2.45 eV, of which a film 500 nm thick on a mirror, with no reflection at its front, absorbs 6.0. With only the radiative loss of a perfect absorber with that gap, a film's efficiency would be 11.8%. That is as uncertain as the absorption near the edge.", "The shift exceeds the gap that it corrects, so the strength of the absorption near the edge is uncertain. Where that absorption is strong, the index is uncertain too, even at long wavelengths. In a magnet one shift for all transitions is crude, and those within an ion's own shell, which colour many such crystals, are missing. Its magnetic order, with its orbitals, has less symmetry than the given structure, and so adds to any difference between polarisations. Domains, or warmth, would average that part out. With Pu, spin–orbit coupling could lower the edge by anything from almost nothing to about 1.2 eV, and no value from this spectrum is corrected for that. If p, d or f levels of Pu form a band edge, spin–orbit coupling mixes them, which can brighten a weak or forbidden transition, though not one that parity forbids, and can shrink the spread between polarisations. r²SCAN misplaces the f levels of Pu, so the transitions from or to them are unreliable.", "The remaining notes are on the crystal's structure and ground state.", "The ground state's moments on plutonium are the spins alone, without the orbital moments that spin–orbit coupling brings. The real moments on plutonium, and their order, may be quite different, or they may vanish.", "In its magnetic order, a distortion shifts atoms by up to 0.01 Å, which is averaged out in the structure that is given.", "The ground state's band edges weren't searched for again with spin–orbit coupling, so its gap with that may be too wide."]}, "run_times": {"this_property": ["HSE06 single point with band energies, with its SCF unconverged, 2 runs (48 atoms, 4 k-points, bands at 3 k-points, spin-polarised): 9.6 to 14 min each on 32 vCPUs (Intel Xeon).", "PBEsol+U single point, with its SCF unconverged, 2 runs (48 atoms, 4 k-points, spin-polarised): 3.6 to 5.0 min each on 4 vCPUs (Intel Xeon).", "PBEsol+U single point (48 atoms, 4 k-points, spin-polarised): 4.2 min on 16 vCPUs (Intel Xeon).", "PBEsol+U single point (48 atoms, 4 k-points, spin-polarised): 61 s on 4 vCPUs (Intel Xeon).", "PBEsol+U search for the lowest filling of the orbitals (48 atoms, 4 k-points, spin-polarised, light settings): 5.6 min on 16 vCPUs (Intel Xeon).", "HSE06 single point with band energies (48 atoms, 4 k-points, bands at 3 k-points, spin-polarised): 35 min on 32 vCPUs (Intel Xeon).", "r²SCAN single point with independent-particle optics (48 atoms, 48 k-points, 317 empty bands, k·p interpolation between the k-points, spin-polarised): 2.7 h on 16 vCPUs (Intel Xeon).", "r²SCAN single point with independent-particle optics (48 atoms, 48 k-points, 1 k-point for the optics, 185 empty bands, spin-polarised): 18 min on 32 vCPUs (Intel Xeon).", "Together these used 87 vCPU-hours."]}}